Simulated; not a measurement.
{"formula": "Ag2GeS3", "space_group": "Cc", "property": "piezoelectric response", "method": {"name": "r²SCAN, from the Berry phases and stresses of strained cells, the Born charges and the vibrations at Γ, at 0 K", "program": "dft", "known_error": "In our tests of r²SCAN on three crystals like wurtzite, d₃₃ was 2 to 20% from the measured one, and a soft crystal's coefficients, or those whose electrons' and atoms' parts largely cancel, can be much further off."}, "notes": ["The coefficients are the independent ones of one domain, in Voigt's notation, with x along a and y in the plane of a and b. e is for a held strain, and d for a free crystal. Both change sign in the inverted crystal.", "The remaining notes are on the crystal's structure and ground state.", "r²SCAN puts Cu's and Ag's filled d levels too high, so such a compound's gap is typically 0.6 to 1.1 eV too narrow, and can close."], "caution": "Some of these results are doubtful; see the notes after them.", "values": {"largest_longitudinal_e_C_per_m2": 0.41, "largest_longitudinal_d_pC_per_N": 11.1, "largest_shear_d_pC_per_N": 26.6, "size_of_hydrostatic_d_pC_per_N": 1.9, "largest_longitudinal_g_mV_m_per_N": 116, "largest_thickness_coupling_k2_percent": 2.4, "largest_shear_thickness_coupling_k2_percent": 9.1, "largest_clamped_film_e31f_C_per_m2": 0.51, "largest_harvesting_figure_GPa": 2.8, "e_C_per_m2": {"e11": -0.33, "e12": 0.22, "e13": 0.12, "e15": -0.13, "e24": -0.24, "e26": 0.33, "e31": -0.25, "e32": 0.05, "e33": 0.17, "e35": 0.0}, "d_pC_per_N": {"d11": -9.9, "d12": 5.2, "d13": 3.3, "d15": -0.9, "d24": -9.7, "d26": 24.8, "d31": -9.5, "d32": 3.4, "d33": 4.8, "d35": 9.1}, "elastic_constants_GPa": {"C11": 69.3, "C12": 44.8, "C13": 39.8, "C22": 97.4, "C23": 45.6, "C33": 83.9, "C44": 13.6, "C55": 12.0, "C66": 11.6, "C15": 7.7, "C25": -7.6, "C35": -1.2, "C46": -4.2}}, "structure": {"cell": {"a": 6.739, "b": 12.371, "c": 6.639, "beta": 105.44}, "sites": [["Ag", "4a", 0, 0.0971, 0], ["Ag", "4a", 0.0213, 0.2593, 0.5112], ["Ge", "4a", 0.4751, 0.0804, 0.4801], ["S", "4a", 0.1058, 0.4334, 0.3427], ["S", "4a", 0.1252, 0.2753, 0.9027], ["S", "4a", 0.1406, 0.0812, 0.3997]], "relaxed_in": "r²SCAN", "starting_structure": "a calculated one from the Open Quantum Materials Database"}, "ground_state": {"method": "r²SCAN", "program": "dft", "energy_above_hull_meV_per_atom": 7, "magnetic_order": "none"}, "notes_on_the_results": {"notes": ["The longitudinal e is largest in size along (x, y, z) = (0.96, 0.00, 0.29), at −0.41 C/m². Of that, +0.59 comes from the electrons with the atoms held, and −1.00 from the atoms' shifts.", "A plate's most nearly longitudinal thickness vibration has a coupling k² of up to 2.4%, with the plate's normal along (x, y, z) = (0.97, 0.00, 0.25). Along it, the static permittivity with the cell held is 9.9, and the stiffness against stretching is 76 GPa. A shear thickness vibration's k² is up to 9.1%, with the normal along b. Its motion is along (x, y, z) = (−0.65, 0.00, 0.76), with an e of 0.39 C/m² in size and a stiffness at zero field of 16.9 GPa. The static permittivity along that normal is 10.2.", "In a film that its substrate holds in the plane, the transverse coefficient e₃₁,f, which is the charge on its faces for a stretch in the plane, is up to 0.51 C/m² in size, with the film's normal along (x, y, z) = (0.94, 0.00, 0.33). With that normal, e₃₁,f is +0.51 C/m² for a stretch along (x, y, z) = (0.00, 1.00, 0.00), against +0.33 for one across that. Of the +0.51, −0.65 comes from the electrons with the atoms held, and +1.16 from the atoms' shifts. The harvesting figure e₃₁,f²/ε is up to 2.8 GPa, with the normal along (x, y, z) = (0.95, 0.00, 0.32), where e₃₁,f is 0.50 C/m² in size and the film's relative permittivity is 10.2.", "In size, the largest longitudinal d is 11.1 pC/N, along (x, y, z) = (−0.50, 0.82, 0.27). The largest voltage coefficient g of a plate with electrodes on its faces, which is d over the free crystal's permittivity, both along its normal, is 116 mV m/N, along (x, y, z) = (0.99, 0.00, 0.16). The largest shear coefficient of any cut is 26.6 pC/N in size, with the field along b, and the shear in a plane that contains the field. The hydrostatic coefficient, which is the polarisation that an equal pressure on all sides gives, is 1.9 pC/N in size.", "The lowest vibration at Γ, at 19 cm⁻¹, is too near zero to tell whether the crystal would distort.", "The remaining notes are on the crystal's structure and ground state.", "Started from a learned potential's guess instead, DFT relaxes the crystal into another form, with space group Cc and 21.77 Å³ per atom, which is 7 meV per atom lower.", "The crystal lies 7 meV per atom above another structure of this formula, one from our own calculations in space group Cc too but with its atoms arranged differently."]}, "run_times": {"this_property": ["r²SCAN DFPT Γ-point phonons, permittivity and Born charges with their ground state (12 atoms, 96 k-points, 8×8×8 k-mesh for the density and further k-points of its own for the field's response): 4.8 min on 16 vCPUs (AMD EPYC).", "r²SCAN single point with Berry-phase polarisation, 9 runs (12 atoms, 7×7×7 k-mesh): 19 to 37 s each on 16 vCPUs (AMD EPYC), summing to 3.9 min.", "Together these used 2.3 vCPU-hours."]}}